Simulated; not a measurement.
{"formula": "Sc5HfN4", "space_group": "C2/m", "property": "surface energy and work function", "of": {"face": "(0 0 1)", "terminations": ["Sc, with N at 0.43 Å and Sc at 1.04 Å beneath it as cut", "Sc, with Sc at 1.16 Å and N at 1.58 Å beneath it as cut"]}, "method": {"name": "r²SCAN on a slab", "program": "dft", "known_error": "In our r²SCAN tests, work functions were 0.2 eV too low on average and up to 0.7 (37 faces of 16 crystals), and five elements' mean surface energies within 21% of measurement; compounds' are untested."}, "notes": ["The surface stress is rough: in our test on one face of a metal, it went from 0.8 to 1.9 N/m with the mesh and the thickness.", "The cut breaks 35.9 Sc–Sc (3.22 to 3.43 Å), 9.0 Sc–N (2.28 Å) and 4.5 Sc–Hf (3.23 Å) bonds per nm², for the two new faces together.", "The slab's two sides differ, so its energy and stress are their means, and any pair of numbers is in the order of the terminations.", "The slab is bare and stoichiometric. A learned potential (PET-OMat) chose its cut and starting positions, from which r²SCAN relaxed it, with its middle held. A reconstruction may have been missed, and no other thickness was tried.", "The values leave out spin–orbit coupling."], "structure": {"cell": {"a": 13.891, "b": 3.205, "c": 6.457, "beta": 103.43}, "sites": [["Sc", "2a", 0, 0, 0], ["Sc", "4i", 0.3327, 0, 0.6508], ["Sc", "4i", 0.3369, 0, 0.1838], ["Hf", "2c", 0, 0, 0.5], ["N", "4i", 0.1667, 0, 0.5859], ["N", "4i", 0.4998, 0, 0.2518]], "relaxed_in": "r²SCAN", "starting_structure": "a calculated one from the Alexandria database", "slab": {"atoms": 20, "thickness_A": 12.6, "surface_cell": {"a": 3.2, "b": 7.13, "gamma": 77.0}}}, "values": {"mean_surface_energy_J_per_m2": 1.78, "work_function_eV": [3.63, 3.58], "mean_tensile_surface_stress_averaged_over_directions_N_per_m": 0.9, "outer_atoms_move_out_from_slab_middle_A": [{"Sc": 0.0}, {"Sc": -0.19}]}, "ground_state": {"method": "r²SCAN", "program": "dft", "energy_above_hull_meV_per_atom": 55, "magnetic_order": "none"}, "notes_on_the_results": {"notes": ["Another cut of this face gives 1.8 J/m²."]}, "run_times": {"this_property": ["The learned potential PET-OMat, first guess at the structure, which DFT may not use (10 atoms): 10 s on 4 vCPUs (AMD EPYC).", "The learned potential PET-OMat, screening and relaxations of candidate slabs, 3 runs (at most 112 atoms): from 40 s (1 face) to 3.8 min (17 faces) on 16 vCPUs, summing to 5.4 min.", "r²SCAN relaxation in a fixed cell (20 atoms, 72 k-points, cell with vacuum, 5 steps): 4 s on one H100 GPU.", "r²SCAN relaxation in a fixed cell, 3 runs (cell with vacuum, 6 steps): from 47 s (20 atoms, 72 k-points) to 2.3 min (60 atoms, 36 k-points) on 16 vCPUs, summing to 3.9 min.", "r²SCAN single point, 4 runs: from 81 s (20 atoms, 153 k-points, cell with vacuum) to 8.2 min (20 atoms, 748 k-points) on 4 vCPUs, summing to 13 min.", "r²SCAN single point, 3 runs (cell with vacuum): from 47 s (40 atoms, 68 k-points) to 1.7 min (60 atoms, 68 k-points) on 16 vCPUs (AMD EPYC), summing to 3.4 min.", "r²SCAN single point (10 atoms, 1,530 k-points): 97 s on 4 vCPUs (Intel Xeon 6975P-C).", "Together these used 4.4 vCPU-hours and 4 s of an H100.", "These runs were for 4 cuts of its faces together."]}}